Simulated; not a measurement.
{"step": "Rh(acac)(CO)2* → Rh(CO)2* + acac*", "covered_by": "CH3*, 10 in the cell, or 6.4 a nm²", "abbreviations": {"acac": "acetylacetonate, C5H7O2"}, "face": "Rh(111)", "about": "Part of a network of reactions for the thermal atomic layer deposition of Rh on itself. The slab was cut from the crystal at rev-vdW-DF2's lattice (a = 3.811 Å), and is 6.6 Å thick, with its lowest 50% of atoms held. In rev-vdW-DF2's tests of this slab with Cl, CO and an adatom, a finer k-mesh than the energies' moved an energy of adsorption by up to 0.01 eV (0.6%), a wider cell (where the site was the same) by 0.04 eV (2.1%), and more held layers by 0.06 eV (3.0%), where the percentages are of those energies' mean size. The clean slab has no moment in rev-vdW-DF2, but r²SCAN+rVV10 has a magnetic state that is 3 meV an atom lower, which isn't used.", "method": "Plane-wave PAW DFT in our DFT code. rev-vdW-DF2 made the structures and vibrations, from starts that learned potentials proposed, and r²SCAN+rVV10, optB88-vdW and RPBE are single points on those structures. optB88-vdW is close kin to rev-vdW-DF2, so their agreement shows little. RPBE has no dispersion, so it binds large fragments too weakly, to the slab and to each other. A star marks what is adsorbed. Energies are electronic, with no zero-point energy unless they say so. PET-MAD ran with D3 dispersion. The slab is Rh100, with its lowest 50 atoms held, in a cell of 1.57 nm² by 27.5 Å, with a dipole correction. Its k-mesh is 2×2 shifted for structures and 3×3 for energies, which are extrapolated from a Gaussian smearing of 0.2 eV. Each energy had a search for lower electronic states. rev-vdW-DF2's also tested for a magnet, and the other methods have spin only where it found one. In a bond or a structure the slab's atoms are marked (s) and the layer's (l), and z is from the slab's highest atom under the layer alone. Atoms count as bonded within 1.22 times the sum of their covalent radii plus 0.1 Å, and hollows of different stacking aren't told apart. Wavenumbers are with the slab held still, so by the reduced mass the stretch of a bond to one of its atoms is too low, by up to about half where that atom is much the lighter. The layer is held still too, so the stretch of a heavy atom's bond to one of its light atoms can be several times too low. The layer's copies are spectators, and whatever the equation names is added to them. Every structure has that same count, which stay whole on the slab but are arranged anew, and its energy is taken against the layer alone, as its own search arranged it, which needn't be the lowest way. What is added can squeeze the spectators into the rest of a small cell, which can cost more than on a wide face at this coverage. Only a metal atom that is added, bare or in a complex, may bond to spectators, and not if one of its ligands is their like. Any other bond to one counts as another species, and so as another step. Whether such a layer would form, or last at a process's temperature, isn't tested here. Each reactant and product is at its lowest found, in a cell of its own with the whole layer. But Rh(acac)(CO)2* was sought by landing the free molecule, so a lower form may lie behind a barrier. A path may pass through such a form, and the values still count from the given one.", "the_layer_alone_in_rev-vdW-DF2": {"copies_by_their_bonds": {"C to 1 Rh": 5, "C to 3 Rh": 5}}, "search": "The learned potential PET-MAD began 32 scans, tried tops in 144 further arrangements of the spectators, and refined the lowest. DFT tried 2 of its lowest paths, and a lower one may exist. Moves between sites, of the spectators too, are taken to be faster than the step.", "known_errors": ["Against 15 barriers of small molecules on Ru, Rh, Ir and NiAl, derived from measurements (three are those of functionals that match molecular beams, one of them RPBE), the mean absolute error was 0.41 eV (46% of the mean size) in rev-vdW-DF2, 0.50 (55%) in r²SCAN+rVV10, 0.35 (39%) in optB88-vdW and 0.16 (18%) in RPBE. On average rev-vdW-DF2 put the 7 from the gas 0.56 eV (77%) too low, the 5 splittings on the surface 0.29 eV (31%) too low and the 3 recombinations 0.28 eV (22%) too high. In rev-vdW-DF2, 29 differences between them of over 0.2 eV (0.87 on average) were 58% off, and 86% had the right sign. So rev-vdW-DF2 missed our pass mark (0.2 eV and 25%, with differences under 50% off and 85% right in sign). RPBE met it. Trends between faces are barely tested. No measured case had a halogen, a precursor or a large ligand, or was on Mo or a silicide.", "In all 26 whole reactions that were checked against tabulated enthalpies (of metal halides, carbonyls and RuO₄), all four methods put the way from the gaseous precursor to the film too far uphill, by a mean 1.6 to 1.9 eV a molecule (47% to 57% of the mean size). Their spread doesn't show this error, and how it's shared among the steps is unknown.", "That check is of clean faces. Among spectators only two values were checked, water's binding among O on Ru and CO's barrier to burning among O on Rh (with 0.44 of a layer, against the measured 0.5), and the mean absolute error was 0.18 eV (20% of the mean size) in rev-vdW-DF2, 0.33 (37%) in r²SCAN+rVV10, 0.18 (21%) in optB88-vdW and 0.27 (30%) in RPBE. These are too few for a pass.", "A lower arrangement may exist. A fragment that is no step's reactant has seldom had such a start.", "Of 161 random states and tops on covered faces, a search twice as long from another seed found one lower by over 0.1 eV for 29 (18%), by 1.12 eV at most, and only a higher one for 25. It found one for 1 of the 2 that had none.", "In 14 random cases with no spin in the narrower cells, VASP's r²SCAN+rVV10 gave the saddles' heights over their two ends within 0.008 eV of this program's on average (1.0% of their mean size), and 0.04 eV at worst."], "outcome": "The top is a saddle that was converged on DFT's forces, with a negative curvature along its mode. DFT relaxations from its two sides gave the structures before and after it. Those could stop at 0.05 eV/Å, so either may be a shelf and no true minimum. It's the highest point of a path of several stages, not all of which DFT followed.", "top_above_the_reactants_eV": {"covered": {"r²SCAN+rVV10": 2.59, "optB88-vdW": 2.92, "RPBE": 4.16}, "clean": {"rev-vdW-DF2": 0.96, "r²SCAN+rVV10": 0.95, "optB88-vdW": 0.98, "RPBE": 0.9}}, "top_above_the_free_molecule_eV": {"covered": {"r²SCAN+rVV10": -0.31, "optB88-vdW": 0.12, "RPBE": 3.92, "signs": "differ"}, "clean": {"rev-vdW-DF2": -2.31, "r²SCAN+rVV10": -2.99, "optB88-vdW": -2.29, "RPBE": 0.23}}, "rise_of_the_top_from_the_clean_face_eV": {"r²SCAN+rVV10": 2.68, "optB88-vdW": 2.41, "RPBE": 3.69, "signs": "agree"}, "rates": {"about": "By transition-state theory, at kT/h over the highest in free energy of the top and the two sides, with no tunnelling, diffusion or count of equivalent paths. Where two fragments meet, a constant is per site, and is to be multiplied by both coverages. The adsorbate's atoms vibrate harmonically on a rigid slab, with imaginary modes and those under 50 cm⁻¹ raised to that, which understates the entropy of what is loosely bound. They leave out the layer's own vibrations and the entropy of its arrangements. The products apart have no energy here, so no rise to them is counted.", "°C": [200, 300, 400], "forward": {"rev-vdW-DF2_zero_point_change_to_the_top_eV": -0.04, "rev-vdW-DF2_prefactor_over_the_top_at_300_°C_per_s": "1.4e+11", "log10_rate_constant_per_s": {"rev-vdW-DF2": [-18.3, -13.2, -9.6], "r²SCAN+rVV10": [-16.1, -11.3, -8.0], "optB88-vdW": [-19.6, -14.2, -10.4], "RPBE": [-32.8, -25.1, -19.7], "range": [16.7, 13.8, 11.7], "range_without_RPBE": [3.5, 2.9, 2.4]}}, "from_the_gas": {"about": "Of an ideal gas that is trapped at every collision, and then either leaves or takes this step, on 15 sites a nm². It assumes a free way to where the path begins, which may be a ready hole in the layer, so the real chance may be orders of magnitude lower.", "collisions_per_site_and_s_at_10_Pa": [5000.0, 4600.0, 4200.0], "log10_chance_per_collision_if_the_way_in_is_free": {"rev-vdW-DF2": [-11.0, -10.4, -10.0], "r²SCAN+rVV10": [-4.6, -5.2, -5.5], "optB88-vdW": [-9.2, -8.9, -8.7], "RPBE": [-49.7, -42.4, -37.2], "range": [45.1, 37.2, 31.7], "range_without_RPBE": [6.4, 5.2, 4.5]}}}, "in_rev-vdW-DF2": {"apart": {"Rh(acac)(CO)2*": "Rh to 3 Rh; C to 1 Rh (×2)"}, "along_the_path": {"before": {"eV_against_the_top_on_the_structures_mesh": -0.49, "parting_Rh1–O7_Å": 2.14, "bonded": "Rh to 3 Rh; C to 1 Rh (×4); O to 1 Rh"}, "top": {"eV_against_the_top_on_the_structures_mesh": 0.0, "bonded": "Rh to 3 Rh; C to 1 Rh (×4); O to 1 Rh; Rh to a spectator's H"}, "after": {"eV_against_the_top_on_the_structures_mesh": -0.24, "parting_Rh1–O7_Å": 3.75, "bonded": "Rh to 3 Rh; O to 1 Rh (×2); C to 1 Rh (×4); Rh to a spectator's H"}}, "at_the_top": {"bonds_to_the_slab_Å": {"Rh1–Rh(s)": [2.52, 2.71, 2.85], "C8–Rh(s)": [2.18], "C10–Rh(s)": [2.38], "O15–Rh(s)": [2.12], "C16–Rh(s)": [1.94], "C18–Rh(s)": [1.96]}, "own_bonds_Å": {"C2–C6": 1.51, "C6–O7": 1.25, "C6–C8": 1.48, "C8–C10": 1.46, "C10–C11": 1.51, "C10–O15": 1.3, "Rh1–C16": 1.98, "C16–O17": 1.19, "Rh1–C18": 1.97, "C18–O19": 1.19}, "bader_charge_e": -0.78, "bader_charges_e": {"Rh1": 0.38, "C2": -0.01, "C6": 0.88, "O7": -1.13, "C8": -0.14, "C10": 0.66, "C11": 0.02, "O15": -1.05, "C16": 0.82, "O17": -1.12, "C18": 0.81, "O19": -1.1}, "work_function_eV": {"the_layer_alone": 4.37, "with_it": 4.41}, "wavenumbers_cm-1": "76i 87 89 97 110 114 127 146 146 154 160 166 214 227 234 237 239 268 373 386 399 433 441 455 457 488 516 547 575 627 837 861 933 962 969 987 991 1143 1178 1284 1329 1338 1362 1406 1418 1421 1427 1549 1729 1744 2925 2936 2999 3019 3060 3074 3079", "to_the_nearest_spectators_Å": ["Rh1–H(l) 2.00", "H9–H(l) 1.85", "H14–H(l) 2.03"], "structure_Å": "Rh1 0.00 0.00 2.06; C2 -4.56 -0.15 3.73; H3 -5.62 -0.36 3.53; H4 -4.52 0.44 4.67; H5 -4.00 -1.07 3.87; C6 -3.93 0.70 2.64; O7 -2.72 0.56 2.37; C8 -4.75 1.82 2.15; H9 -5.74 1.83 2.62; C10 -4.10 3.12 2.20; C11 -4.63 4.12 3.19; H12 -4.12 3.93 4.15; H13 -5.71 4.00 3.36; H14 -4.41 5.15 2.91; O15 -2.86 3.28 1.85; C16 1.90 0.54 1.91; O17 2.57 0.89 2.83; C18 0.27 -1.95 2.07; O19 0.32 -2.60 3.07; Rh(s) 0.30 -2.06 0.12; Rh(s) -1.07 0.27 -0.21; Rh(s) 1.73 0.30 0.00; Rh(s) -5.08 2.55 0.11; Rh(s) -2.40 2.59 -0.10; H(l) -0.56 1.85 2.58; H(l) -7.58 1.82 2.54; H(l) -3.36 6.81 2.40"}}, "doubts": ["The barrier to getting through the layer from the gas has no estimate here, and may be what limits this step."], "run_times": ["a search for a fragment's layers with the learned potential PET-MAD (200 atoms): 8,396 s on 16 vCPUs (Intel Xeon).", "anneals by molecular dynamics, and relaxations with a learned potential, and not DFT (140 atoms): 121 s on one shared H100.", "relaxations with a learned potential, and not DFT (140 atoms): 2 s on one shared H100.", "rev-vdW-DF2 relaxation of a slab in our DFT code, 4 runs (140 atoms): 254 to 382 s each on 16 vCPUs (Intel Xeon).", "rev-vdW-DF2 single point on a slab in our DFT code, with a search for lower electronic states, 4 runs (140 to 159 atoms): 73 to 1,740 s each on 16 vCPUs (AMD EPYC, Intel Xeon).", "a search for a fragment's poses with the learned potential PET-MAD (119 atoms): 940 s on 16 vCPUs (AMD EPYC).", "a search for a step's saddles with the learned potential PET-MAD, 2 runs (119 to 159 atoms): 2,220 to 4,806 s each on 16 vCPUs (AMD EPYC, Intel Xeon).", "a search for a fragment's poses among spectators with the learned potential PET-MAD (159 atoms): 2,732 s on 16 vCPUs (Intel Xeon).", "rev-vdW-DF2 search for a saddle and its ends in our DFT code, with the learned potential PET-MAD choosing the steps (159 atoms): 18,493 s on 16 vCPUs (Intel Xeon).", "r²SCAN+rVV10 single point on a slab in our DFT code, with a search for lower electronic states, 2 runs (140 to 159 atoms): 782 to 1,686 s each on 16 vCPUs (Intel Xeon).", "optB88-vdW single point on a slab in our DFT code, with a search for lower electronic states, 2 runs (140 to 159 atoms): 244 to 492 s each on 16 vCPUs (Intel Xeon).", "RPBE single point on a slab in our DFT code, with a search for lower electronic states, 2 runs (140 to 159 atoms): 375 to 495 s each on 16 vCPUs (Intel Xeon).", "rev-vdW-DF2 force constants of an adsorbate by finite differences in our DFT code, 4 runs (159 atoms): 979 to 5,361 s each on 16 vCPUs (AMD EPYC, Intel Xeon)."]}